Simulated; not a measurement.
{"formula": "LaSbSe", "space_group": "Imm2", "property": "orbital make-up of the electronic states", "method": {"name": "r²SCAN+rVV10, with Löwdin's projections of the states", "program": "our DFT code", "known_error": "In our tests on 61 crystals, our DFT code and VASP agreed within 0.05 eV on a centre and 1 point on a share nine times in ten, but another choice of orbitals often changes a share by 10 to 60% of itself, and typically moves a centre by 0.1 eV, or by 0.3 for an early metal's d and 0.7 for a metal's p."}, "notes": ["Our DFT code projects the states on free atoms' orbitals, made orthogonal by Löwdin's method, and our own script averages over energy, so counts and shares are approximate.", "A shell's centre is the mean energy of the middle 80% of its filled states, over all its element's atoms, and its marks are the means around their 10% and 90% points. Its count includes its share of the bonds, so a formally empty shell has one too.", "Energies are from the Fermi level, and states are counted down to −12 eV, or −17 for La 5d, Sb 5s, Sb 5p and Se 4p. A shell may have gaps between its marks, so its centre is a mean and needn't be a level. Weight in a distant band can pull a mark far out, and the centre too.", "Densities of states are of both spins, and are converged to about 5%, except beside narrow peaks and in dips. Those at the Fermi level are averaged over about 0.1 eV, so beside a steep edge they take in its tail.", "The rest of the states lies in shells that aren't named, such as most elements' outer s, or in no orbital, as between the atoms. Most metals' empty p shells aren't projected on, so their neighbours' counts and shares take in part of that weight.", "The d shell of La is wide enough to take in part of the neighbours' states, so its weight in the filled states and at the Fermi level can be too high.", "The f shell of La is empty in the free atom, so its count is mixed in from other states, and its weight in the filled states and at the Fermi level depends much on the projection.", "These states are calculated without spin–orbit coupling, which would split Sb 5p and Se 4p."], "caution": "Some of these results are doubtful; see the notes after them.", "values": {"filled_shells": {"La 5d": {"electrons_per_atom": 1.9, "centre_eV": null, "lower_mark_eV": null, "upper_mark_eV": -1.0}, "La 4f": {"electrons_per_atom": 0.2, "centre_eV": -1.84, "lower_mark_eV": -3.4, "upper_mark_eV": -0.6}, "Sb 5s": {"electrons_per_atom": 1.6, "centre_eV": -9.08, "lower_mark_eV": -11.3, "upper_mark_eV": -4.2}, "Sb 5p": {"electrons_per_atom": 3.3, "centre_eV": -2.65, "lower_mark_eV": null, "upper_mark_eV": -0.8}, "Se 4p": {"electrons_per_atom": 4.6, "centre_eV": -2.76, "lower_mark_eV": -3.9, "upper_mark_eV": -1.5}}, "states_at_the_fermi_level_per_eV_per_atom": 0.056, "mean_states_per_eV_per_atom_in_ranges_from_the_fermi_level": {"−1.5 to 0 eV": 0.44, "−0.3 to 0 eV": 0.071, "0 to 0.3 eV": 0.043, "0 to 1.5 eV": 0.16}, "shares_at_the_fermi_level_percent": {"Sb 5p": 65, "Sb 5s": 12, "La 5d": 8, "La 4f": 6, "Se 4p": 5, "the rest": 4}, "states_at_the_fermi_level_per_eV_per_atom_of_its_element": {"La 5d": 0.013, "La 4f": 0.011, "Sb 5s": 0.02, "Sb 5p": 0.11, "Se 4p": 0.008}}, "structure": {"cell": {"a": 4.252, "b": 18.529, "c": 4.256}, "sites": [["La", "4d", 0, 0.149, 0], ["Sb", "2a", 0, 0, 0.498], ["Sb", "2b", 0, 0.5, 0.5138], ["Se", "4d", 0, 0.3142, 0.0005]], "relaxed_in": "r²SCAN+rVV10", "starting_structure": "a calculated one from the Alexandria database"}, "ground_state": {"method": "r²SCAN+rVV10", "program": "our DFT code", "energy_above_hull_meV_per_atom": 20, "magnetic_order": "none"}, "notes_on_the_results": {"notes": ["Part of La 5d lies far down, among the s bands, which pull its lower mark down to −10.0 eV, and can pull its centre too, which comes out at −3.20 eV, so neither is given as a value.", "Part of Sb 5p lies far down, among the s bands, which pull its lower mark down to −6.8 eV, so that isn't given as a value.", "Averaged over about 0.1 eV, the curve that gives the ranges' means has 0.006 at its own Fermi level, so the figures at the Fermi level depend much on how the states are smeared and sampled.", "Within 1.5 eV of the Fermi level the density of states, per eV and atom and averaged over about 0.1 eV, is highest (0.79) at the lower end of that range. Within 1.5 eV of the Fermi level it is lowest (0.006) at the Fermi level.", "The remaining notes are on the crystal's structure and ground state.", "The crystal lies 20 meV per atom above another structure of this formula, one built by analogy with a form of CeSbSe, in space group P4/nmm.", "The ground state's bands, in r²SCAN+rVV10, touch or overlap only slightly, and that functional can close a real gap."]}, "run_times": {"this_property": ["Our DFT code, r²SCAN+rVV10 single point with density of states (6 atoms, 7×7×7 k-mesh, 16×16×16 k-mesh for the density of states): 69 s on 16 vCPUs (Intel Xeon)."]}}